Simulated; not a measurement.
{"material": "Ta₃Sn on InGaP₂(001)", "family": "metallic compounds on III–V and II–VI semiconductors", "design": {"semiconductor": "InGaP2", "face": "(001)", "contact": "Ta3Sn"}, "name": "Ta₃Sn on InGaP₂(001)", "semiconductor": "InGaP2", "semiconductor_face": "(001)", "contact": "Ta3Sn", "contact_structure": "relaxed from COD 4123983", "contact_space_group": "Pm-3n", "spin": "none, so any magnetic order is left out", "terminating_element": null, "segregated_element": null, "method": "Periodic cells of alternating semiconductor and contact, each with two interfaces and its own orientation of the contact, which takes the strain. The learned potential PET-MAD chose each cell's endings and arrangement. Our DFT code then relaxed all but the semiconductor's middle in r²SCAN (PAW, 480 eV). A barrier joins r²SCAN's Fermi level to the bulk's HSE06 band edges through the electrostatic potential in that middle, with spin–orbit coupling in the valence edge. It and the interface energy are means of the cell's two interfaces. The interface energy is against the bulk semiconductor and the strained contact, whose strain energy is the learned potential's, at the chemical potentials given, which are in the middle of any range that is left free, and against the pure element for any added atoms. That with no reservoir has each cell at the potentials that favour it least, of those that the two crystals allow with the difference between the two mixed elements held as given. A relaxation has settled once its forces are under 0.12 eV/Å and the next step promises under 0.03 eV, or once they are under 0.35 eV/Å and two steps have gained under 0.03 eV.", "check_against_measurements": {"summary": "This method failed its comparison with measurements on such contacts. Against 47 published barriers of cleanly laid contacts on III–V crystals, nearly all pure metals and two on an antimony-covered face, it was 0.30 eV off (root mean square), and 0.19 eV too low on average. The difference between two contacts on one crystal was 0.22 eV off, which is worse than the 0.17 eV of predicting none, though the difference between two semiconductors under one metal did beat that. These compounds, the ordered alloys and interface energies are unchecked. So these values are this method's, and aren't known to be a real contact's.", "properties": {}}, "notes": ["every interface is clean and at 0 K; the search lets the outer 3 to 4 Å of each crystal mix, which for a reactive metal can take up most or all of the contact, as that may be only 11 Å thick", "the search is short and can miss the lowest arrangement, and the barriers have no image lowering or band bending", "the k-mesh is shifted to leave out the zone's centre, so states at a band's very edge aren't sampled; a negative barrier means that the Fermi level lies in the band, and its size is rough", "VASP supplied the band edges' small steps from the k-mesh to the true extrema, and the spin–orbit shift", "the two mixed elements' chemical potentials differ as the energies of formation of InP and GaP do, or as nearly as the contact allows", "InGaP₂ is an ordered crystal, which stands for the alloy with equal parts"], "caution": "Some of these results are doubtful; see the notes after them.", "electron_barrier_eV": 0.82, "hole_barrier_eV": 0.91, "hse06_band_gap_eV": 1.73, "interface_energy_J_per_m2": 0.34, "interface_energy_with_no_reservoir_J_per_m2": 0.61, "values_are": "means over the cells", "cells_without_a_result": 0, "barrier_standard_error_eV": 0.13, "barrier_standard_error_is": "from these cells' scatter", "chemical_potentials_against_the_elements_eV": {"In": -0.35, "Ga": -0.64, "P": -0.35, "Ta": -0.08, "Sn": -0.23}, "cells": [{"contact_face": "(210)", "contact_strains_percent": [6.9, -4.4], "area_angstrom2": 64.1, "formula": "Ga15In16P35Sn10Ta30", "electron_barrier_eV": 0.96, "hole_barrier_eV": 0.78, "interface_energy_J_per_m2": 0.39, "rough_electron_barriers_at_the_semiconductors_upper_and_lower_faces_from_the_field_in_its_middle_eV": [0.84, 1.07], "k_mesh": [6, 2, 1], "largest_force_eV_per_angstrom": 0.068, "relaxation_settled": true, "thickest_mixed_layer_angstrom": 1.1, "contact_atoms": 40, "contact_atoms_over_3.6_angstrom_from_the_semiconductors": 20, "structure_from_the_learned_potential": {"lattice_angstrom": [[4.002, 4.002, 0.0], [-8.004, 8.004, 0.0], [-1.16, 2.257, 35.306]], "species": ["Ta", "Ta", "Ta", "Ta", "Sn", "Ta", "Sn", "Ta", "Ta", "Ta", "P", "Ta", "Sn", "Ta", "P", "P", "In", "In", "In", "In", "P", "P", "P", "P", "Ga", "Ga", "Ga", "Ga", "P", "P", "P", "P", "In", "In", "In", "In", "P", "P", "P", "P", "Ga", "Ga", "Ga", "Ga", "P", "P", "P", "P", "In", "In", "In", "In", "P", "P", "P", "P", "Ga", "Ga", "Ga", "Ga", "P", "P", "P", "P", "In", "In", "In", "In", "P", "P", "P", "P", "Ga", "Ga", "Ga", "Ta", "P", "P", "P", "P", "Sn", "Ta", "Ta", "Sn", "Ta", "Ta", "Ta", "Ta", "Sn", "Ta", "Ta", "Ta", "Ta", "Sn", "Ta", "Ta", "Sn", "Ta", "Ta", "Ta", "Ta", "Sn", "Ta", "Ta", "Sn", "Ta"], "cartesian_positions_angstrom": [[-3.889, 9.239, -14.944], [-5.932, 7.187, -14.888], [3.033, 4.129, -14.897], [-1.013, 8.154, -14.906], [1.075, 6.194, -14.98], [-0.156, 3.352, -14.417], [-3.378, 6.365, -13.709], [1.711, 1.99, -13.025], [-0.75, 5.894, -12.695], [-1.986, 8.94, -12.611], [-4.431, 8.465, -12.585], [-2.691, 3.828, -12.518], [-3.567, 11.38, -12.439], [1.942, 4.883, -12.468], [-0.201, 3.466, -11.958], [-0.629, 7.743, -10.972], [1.943, 2.183, -10.109], [-2.017, 5.6, -9.966], [-2.016, 9.988, -9.904], [1.953, 5.76, -9.802], [-4.068, 10.03, -8.403], [-3.983, 6.065, -8.366], [0.037, 2.062, -8.334], [-0.059, 5.927, -8.254], [-0.038, 8.005, -7.055], [-4.001, 8.05, -7.041], [0.034, 0.025, -7.069], [0.015, 3.984, -6.932], [-2.013, 8.021, -5.722], [-5.996, 8.002, -5.728], [2.054, 3.998, -5.703], [-2.037, 3.996, -5.711], [-2.001, 6.003, -4.164], [-6.003, 6.003, -4.164], [2.001, 2.001, -4.164], [2.001, 6.003, -4.164], [0.0, 6.003, -2.616], [-4.002, 6.003, -2.616], [-4.002, 10.005, -2.616], [0.0, 2.001, -2.616], [0.0, 8.004, -1.308], [-4.002, 8.004, -1.308], [0.0, 0.0, -1.308], [0.0, 4.002, -1.308], [-2.001, 8.004, 0.0], [-6.003, 8.004, 0.0], [2.001, 4.002, 0.0], [-2.001, 4.002, 0.0], [-2.001, 6.003, 1.549], [-6.003, 6.003, 1.549], [2.001, 2.001, 1.549], [2.001, 6.003, 1.549], [0.0, 6.003, 3.098], [-4.002, 6.003, 3.098], [-4.002, 10.005, 3.098], [0.0, 2.001, 3.098], [0.0, 8.004, 4.406], [-4.002, 8.004, 4.406], [0.0, 0.0, 4.406], [0.0, 4.002, 4.406], [-1.987, 7.957, 5.726], [-5.988, 8.002, 5.704], [1.994, 4.034, 5.709], [-2.022, 4.005, 5.72], [-5.899, 5.981, 7.214], [-6.001, 10.026, 7.218], [1.887, 6.025, 7.294], [-1.978, 5.968, 7.324], [-3.925, 9.955, 8.697], [-0.03, 2.109, 8.75], [-3.984, 5.987, 8.916], [-0.051, 5.83, 8.966], [3.935, 4.028, 9.806], [-4.2, 8.055, 10.162], [-0.052, 7.927, 10.205], [0.099, 3.795, 10.692], [-2.171, 2.657, 11.405], [2.449, 3.453, 11.562], [-2.199, 8.279, 11.637], [0.939, 1.62, 11.692], [-1.594, 5.501, 12.133], [-4.662, 9.1, 12.604], [-3.851, 3.83, 13.062], [-5.47, 6.339, 13.143], [-7.798, 7.926, 13.246], [1.262, 5.017, 13.278], [-0.673, 2.918, 13.396], [-2.866, 7.477, 13.924], [1.902, 2.513, 14.633], [-1.303, 5.636, 15.001], [-0.469, 0.835, 15.626], [-3.432, 9.87, 15.529], [-5.506, 7.885, 15.637], [-2.56, 2.864, 15.618], [-4.584, 4.877, 15.522], [0.233, 4.074, 16.3], [-2.923, 7.231, 16.798], [1.896, 2.434, 17.493], [-5.274, 5.597, 17.946], [-0.293, 6.624, 17.993], [-2.301, 4.615, 17.992], [-7.285, 7.638, 18.0], [-1.334, 1.672, 18.048], [-4.506, 8.853, 18.633], [0.3, 4.011, 19.249], [-2.858, 7.215, 19.713]]}, "structure_relaxed_in_r2scan": {"lattice_angstrom": [[4.002, 4.002, 0.0], [-8.004, 8.004, 0.0], [-1.207, 2.236, 35.339]], "species": ["Ta", "Ta", "Ta", "Ta", "Sn", "Ta", "Sn", "Ta", "Ta", "Ta", "P", "Ta", "Sn", "Ta", "P", "P", "In", "In", "In", "In", "P", "P", "P", "P", "Ga", "Ga", "Ga", "Ga", "P", "P", "P", "P", "In", "In", "In", "In", "P", "P", "P", "P", "Ga", "Ga", "Ga", "Ga", "P", "P", "P", "P", "In", "In", "In", "In", "P", "P", "P", "P", "Ga", "Ga", "Ga", "Ga", "P", "P", "P", "P", "In", "In", "In", "In", "P", "P", "P", "P", "Ga", "Ga", "Ga", "Ta", "P", "P", "P", "P", "Sn", "Ta", "Ta", "Sn", "Ta", "Ta", "Ta", "Ta", "Sn", "Ta", "Ta", "Ta", "Ta", "Sn", "Ta", "Ta", "Sn", "Ta", "Ta", "Ta", "Ta", "Sn", "Ta", "Ta", "Sn", "Ta"], "cartesian_positions_angstrom": [[-3.786, 9.234, -14.885], [-5.848, 7.197, -14.882], [3.202, 4.221, -14.861], [-0.967, 8.127, -14.915], [1.033, 6.078, -14.966], [-0.22, 3.183, -14.436], [-3.335, 6.341, -13.732], [1.71, 1.955, -13.007], [-0.717, 5.848, -12.62], [-1.947, 8.854, -12.586], [-4.43, 8.404, -12.531], [-2.688, 3.809, -12.561], [-3.518, 11.282, -12.41], [2.052, 4.834, -12.461], [-0.171, 3.405, -12.004], [-0.555, 7.764, -10.907], [1.951, 2.14, -10.104], [-2.07, 5.646, -10.008], [-2.02, 9.953, -9.878], [1.964, 5.669, -9.759], [-4.074, 10.023, -8.391], [-3.979, 6.053, -8.355], [0.043, 2.051, -8.329], [-0.086, 5.93, -8.277], [-0.029, 7.99, -7.051], [-4.001, 8.042, -7.033], [0.025, 0.022, -7.053], [-0.001, 3.99, -6.947], [-2.011, 8.019, -5.72], [-5.996, 8.001, -5.722], [2.034, 4.002, -5.706], [-2.036, 3.996, -5.705], [-2.001, 6.003, -4.164], [-6.003, 6.003, -4.164], [2.001, 2.001, -4.164], [2.001, 6.003, -4.164], [0.0, 6.003, -2.616], [-4.002, 6.003, -2.616], [-4.002, 10.005, -2.616], [0.0, 2.001, -2.616], [0.0, 8.004, -1.308], [-4.002, 8.004, -1.308], [0.0, 0.0, -1.308], [0.0, 4.002, -1.308], [-2.001, 8.004, 0.0], [-6.003, 8.004, 0.0], [2.001, 4.002, 0.0], [-2.001, 4.002, 0.0], [-2.001, 6.003, 1.549], [-6.003, 6.003, 1.549], [2.001, 2.001, 1.549], [2.001, 6.003, 1.549], [0.0, 6.003, 3.098], [-4.002, 6.003, 3.098], [-4.002, 10.005, 3.098], [0.0, 2.001, 3.098], [0.0, 8.004, 4.406], [-4.002, 8.004, 4.406], [0.0, 0.0, 4.406], [0.0, 4.002, 4.406], [-1.987, 7.964, 5.725], [-5.99, 8.0, 5.702], [1.993, 4.044, 5.713], [-2.02, 4.017, 5.722], [-5.902, 5.982, 7.226], [-5.988, 10.026, 7.208], [1.879, 6.036, 7.298], [-1.989, 5.982, 7.333], [-3.93, 9.962, 8.703], [-0.023, 2.09, 8.751], [-3.993, 6.006, 8.936], [-0.057, 5.853, 8.975], [3.892, 4.017, 9.814], [-4.224, 8.069, 10.185], [-0.048, 7.96, 10.196], [0.118, 3.792, 10.681], [-2.178, 2.721, 11.429], [2.44, 3.466, 11.584], [-2.128, 8.156, 11.643], [0.909, 1.685, 11.738], [-1.591, 5.481, 12.153], [-4.666, 9.065, 12.646], [-3.856, 3.868, 13.128], [-5.523, 6.278, 13.213], [-7.79, 7.956, 13.251], [1.275, 5.005, 13.324], [-0.695, 2.943, 13.431], [-2.905, 7.408, 13.94], [1.882, 2.452, 14.664], [-1.351, 5.582, 15.041], [-0.509, 0.799, 15.654], [-3.448, 9.886, 15.596], [-5.488, 7.868, 15.709], [-2.573, 2.821, 15.672], [-4.492, 4.917, 15.571], [0.249, 4.067, 16.303], [-2.88, 7.252, 16.846], [1.885, 2.396, 17.522], [-5.273, 5.609, 17.979], [-0.309, 6.593, 18.019], [-2.311, 4.595, 18.045], [-7.302, 7.624, 18.044], [-1.275, 1.712, 18.076], [-4.501, 8.842, 18.659], [0.391, 4.056, 19.273], [-2.911, 7.131, 19.742]]}}, {"contact_face": "(100)", "contact_strains_percent": [6.9, 6.9], "area_angstrom2": 64.1, "formula": "Ga16In16P40Sn14Ta40", "electron_barrier_eV": 0.69, "hole_barrier_eV": 1.04, "interface_energy_J_per_m2": 0.29, "k_mesh": [4, 4, 1], "largest_force_eV_per_angstrom": 0.117, "relaxation_settled": true, "thickest_mixed_layer_angstrom": 0.0, "contact_atoms": 54, "contact_atoms_over_3.6_angstrom_from_the_semiconductors": 38, "structure_from_the_learned_potential": {"lattice_angstrom": [[8.004, 0.0, 0.0], [0.0, 8.004, 0.0], [4.012, -0.017, 41.981]], "species": ["Ta", "Ta", "Ta", "Ta", "Sn", "Sn", "Ta", "Ta", "Sn", "Sn", "Ta", "Ta", "Ta", "Ta", "P", "P", "P", "P", "P", "P", "In", "In", "In", "In", "P", "P", "P", "P", "Ga", "Ga", "Ga", "Ga", "P", "P", "P", "P", "In", "In", "In", "In", "P", "P", "P", "P", "Ga", "Ga", "Ga", "Ga", "P", "P", "P", "P", "In", "In", "In", "In", "P", "P", "P", "P", "Ga", "Ga", "Ga", "Ga", "P", "P", "P", "P", "In", "In", "In", "In", "P", "P", "P", "P", "Ga", "Ga", "Ga", "Ga", "P", "P", "P", "P", "P", "P", "Ta", "Ta", "Ta", "Ta", "Sn", "Sn", "Ta", "Ta", "Sn", "Sn", "Ta", "Ta", "Ta", "Ta", "Ta", "Ta", "Sn", "Sn", "Ta", "Ta", "Ta", "Ta", "Ta", "Ta", "Ta", "Ta", "Ta", "Ta", "Sn", "Sn", "Ta", "Ta", "Sn", "Sn", "Ta", "Ta", "Ta", "Ta", "Ta", "Ta"], "cartesian_positions_angstrom": [[6.957, 3.015, -15.996], [2.95, 7.01, -15.992], [5.049, 4.932, -15.982], [1.053, 0.941, -15.979], [0.005, 5.977, -15.966], [4.006, 1.975, -15.966], [6.03, 7.994, -14.466], [2.028, 3.991, -14.416], [0.003, 2.014, -13.538], [4.027, 6.0, -13.538], [0.945, 7.115, -13.432], [5.002, 3.05, -13.429], [3.096, 0.86, -13.416], [7.042, 4.92, -13.413], [2.84, 3.058, -12.234], [1.199, 4.935, -12.224], [6.8, 7.141, -12.191], [5.246, 0.85, -12.181], [1.992, 0.014, -11.35], [5.991, 4.013, -11.345], [1.977, 2.079, -9.916], [2.03, 5.957, -9.912], [6.041, 1.973, -9.886], [5.972, 6.059, -9.888], [4.0, 2.005, -8.353], [0.005, 6.004, -8.35], [0.015, 2.009, -8.31], [3.993, 6.007, -8.308], [0.022, -0.01, -7.022], [-0.014, 4.02, -7.016], [3.986, 8.023, -7.02], [4.022, 3.991, -7.019], [6.007, -0.0, -5.738], [6.006, 4.002, -5.712], [2.004, 8.003, -5.713], [2.005, 4.002, -5.735], [6.003, 6.003, -4.164], [6.003, 2.001, -4.164], [2.001, 6.003, -4.164], [2.001, 2.001, -4.164], [8.004, 6.003, -2.616], [0.0, 2.001, -2.616], [4.002, 6.003, -2.616], [4.002, 2.001, -2.616], [0.0, 0.0, -1.308], [0.0, 4.002, -1.308], [4.002, 8.004, -1.308], [4.002, 4.002, -1.308], [6.003, 0.0, 0.0], [6.003, 4.002, 0.0], [2.001, 8.004, 0.0], [2.001, 4.002, 0.0], [6.003, 6.003, 1.549], [6.003, 2.001, 1.549], [2.001, 6.003, 1.549], [2.001, 2.001, 1.549], [8.004, 6.003, 3.098], [0.0, 2.001, 3.098], [4.002, 6.003, 3.098], [4.002, 2.001, 3.098], [0.0, 0.0, 4.406], [0.0, 4.002, 4.406], [4.002, 8.004, 4.406], [4.002, 4.002, 4.406], [6.003, -0.004, 5.709], [6.004, 3.994, 5.729], [2.002, 7.996, 5.733], [2.002, 3.998, 5.71], [6.009, 6.011, 7.254], [2.01, 2.01, 7.258], [1.99, 5.984, 7.264], [5.994, 1.983, 7.261], [4.004, 5.987, 8.805], [0.002, 1.982, 8.804], [7.996, 5.979, 8.841], [4.0, 1.998, 8.841], [4.05, 7.982, 10.095], [7.963, -0.01, 10.103], [0.029, 3.966, 10.122], [3.974, 4.007, 10.129], [6.002, -0.006, 11.319], [1.996, 3.995, 11.327], [1.168, 0.732, 12.107], [2.878, 7.214, 12.113], [5.062, 4.784, 12.165], [6.991, 3.163, 12.171], [6.964, 0.994, 13.388], [5.09, 6.942, 13.388], [2.888, 5.061, 13.396], [1.161, 2.873, 13.396], [0.005, 5.986, 13.477], [4.026, 1.966, 13.48], [6.03, 3.96, 14.359], [2.028, 7.96, 14.415], [0.02, 1.968, 15.932], [4.021, 5.97, 15.932], [1.049, 4.914, 15.921], [5.064, 0.92, 15.922], [6.98, 7.014, 15.933], [2.989, 3.021, 15.934], [6.031, 3.977, 17.12], [2.03, 7.978, 17.137], [4.043, 1.978, 18.442], [0.033, 5.974, 18.442], [1.076, 3.01, 18.442], [5.08, 7.009, 18.441], [6.988, 0.926, 18.446], [2.989, 4.926, 18.445], [6.041, 3.968, 19.689], [2.038, 7.97, 19.693], [5.073, 0.917, 20.962], [1.072, 4.921, 20.962], [6.989, 7.01, 20.964], [2.986, 3.006, 20.964], [0.026, 1.971, 20.969], [4.033, 5.969, 20.969], [6.037, 3.976, 22.245], [2.034, 7.977, 22.242], [4.048, 1.979, 23.486], [0.039, 5.975, 23.487], [1.075, 3.009, 23.499], [5.078, 7.01, 23.499], [6.995, 0.921, 23.489], [2.994, 4.922, 23.488], [6.04, 3.978, 24.811], [2.038, 7.98, 24.797]]}, "structure_relaxed_in_r2scan": {"lattice_angstrom": [[8.004, 0.0, 0.0], [0.0, 8.004, 0.0], [4.022, -0.006, 42.146]], "species": ["Ta", "Ta", "Ta", "Ta", "Sn", "Sn", "Ta", "Ta", "Sn", "Sn", "Ta", "Ta", "Ta", "Ta", "P", "P", "P", "P", "P", "P", "In", "In", "In", "In", "P", "P", "P", "P", "Ga", "Ga", "Ga", "Ga", "P", "P", "P", "P", "In", "In", "In", "In", "P", "P", "P", "P", "Ga", "Ga", "Ga", "Ga", "P", "P", "P", "P", "In", "In", "In", "In", "P", "P", "P", "P", "Ga", "Ga", "Ga", "Ga", "P", "P", "P", "P", "In", "In", "In", "In", "P", "P", "P", "P", "Ga", "Ga", "Ga", "Ga", "P", "P", "P", "P", "P", "P", "Ta", "Ta", "Ta", "Ta", "Sn", "Sn", "Ta", "Ta", "Sn", "Sn", "Ta", "Ta", "Ta", "Ta", "Ta", "Ta", "Sn", "Sn", "Ta", "Ta", "Ta", "Ta", "Ta", "Ta", "Ta", "Ta", "Ta", "Ta", "Sn", "Sn", "Ta", "Ta", "Sn", "Sn", "Ta", "Ta", "Ta", "Ta", "Ta", "Ta"], "cartesian_positions_angstrom": [[6.933, 2.911, -16.093], [2.935, 6.918, -16.096], [4.953, 4.804, -16.041], [0.952, 0.801, -16.039], [-0.016, 5.859, -16.055], [3.984, 1.858, -16.056], [6.068, 8.003, -14.544], [2.072, 4.004, -14.539], [0.045, 2.014, -13.603], [4.047, 6.015, -13.606], [0.99, 7.01, -13.539], [4.991, 3.009, -13.541], [3.07, 0.877, -13.494], [7.068, 4.878, -13.497], [2.828, 3.042, -12.268], [1.256, 4.888, -12.26], [6.83, 7.045, -12.271], [5.264, 0.885, -12.263], [2.009, -0.006, -11.408], [6.008, 3.996, -11.407], [1.978, 2.027, -9.928], [2.017, 5.96, -9.931], [6.021, 1.957, -9.934], [5.979, 6.03, -9.928], [4.0, 2.001, -8.367], [-0.001, 6.004, -8.363], [-0.003, 2.005, -8.327], [3.997, 6.006, -8.324], [0.018, -0.009, -7.03], [-0.022, 4.015, -7.028], [3.981, 8.019, -7.028], [4.022, 3.99, -7.031], [6.002, -0.001, -5.732], [6.001, 4.003, -5.705], [2.0, 8.003, -5.708], [2.001, 4.003, -5.734], [6.003, 6.003, -4.164], [6.003, 2.001, -4.164], [2.001, 6.003, -4.164], [2.001, 2.001, -4.164], [8.004, 6.003, -2.616], [0.0, 2.001, -2.616], [4.002, 6.003, -2.616], [4.002, 2.001, -2.616], [0.0, 0.0, -1.308], [0.0, 4.002, -1.308], [4.002, 8.004, -1.308], [4.002, 4.002, -1.308], [6.003, 0.0, 0.0], [6.003, 4.002, 0.0], [2.001, 8.004, 0.0], [2.001, 4.002, 0.0], [6.003, 6.003, 1.549], [6.003, 2.001, 1.549], [2.001, 6.003, 1.549], [2.001, 2.001, 1.549], [8.004, 6.003, 3.098], [0.0, 2.001, 3.098], [4.002, 6.003, 3.098], [4.002, 2.001, 3.098], [0.0, 0.0, 4.406], [0.0, 4.002, 4.406], [4.002, 8.004, 4.406], [4.002, 4.002, 4.406], [6.002, 0.002, 5.71], [6.003, 3.999, 5.733], [2.001, 8.001, 5.732], [2.0, 4.004, 5.71], [6.006, 6.02, 7.27], [2.005, 2.017, 7.27], [1.991, 5.986, 7.28], [5.994, 1.984, 7.281], [4.004, 6.004, 8.82], [0.004, 1.998, 8.82], [7.995, 6.003, 8.845], [3.993, 2.005, 8.846], [4.041, 7.995, 10.143], [7.964, 0.012, 10.151], [0.038, 3.988, 10.142], [3.961, 4.019, 10.152], [5.993, -0.008, 11.363], [1.989, 3.995, 11.362], [1.146, 0.699, 12.196], [2.975, 7.184, 12.211], [5.15, 4.703, 12.192], [6.975, 3.18, 12.208], [6.994, 0.966, 13.473], [5.148, 6.881, 13.45], [2.996, 4.968, 13.471], [1.142, 2.878, 13.449], [0.028, 5.976, 13.552], [4.031, 1.972, 13.551], [6.08, 3.92, 14.514], [2.078, 7.919, 14.514], [0.072, 1.894, 15.995], [4.073, 5.896, 15.994], [1.143, 4.926, 15.981], [5.144, 0.923, 15.98], [6.979, 6.886, 16.051], [2.979, 2.888, 16.05], [6.184, 4.01, 17.182], [2.183, 8.014, 17.182], [4.172, 1.991, 18.53], [0.171, 5.994, 18.53], [1.224, 3.054, 18.41], [5.225, 7.056, 18.41], [7.128, 0.961, 18.578], [3.128, 4.962, 18.578], [6.144, 3.97, 19.766], [2.145, 7.972, 19.766], [5.354, 1.079, 21.046], [1.352, 5.082, 21.047], [7.269, 7.194, 21.046], [3.267, 3.192, 21.046], [0.302, 2.13, 21.042], [4.303, 6.132, 21.043], [6.09, 3.934, 22.327], [2.086, 7.936, 22.326], [4.152, 1.971, 23.566], [0.151, 5.973, 23.564], [1.2, 3.033, 23.687], [5.202, 7.034, 23.687], [7.108, 0.941, 23.501], [3.11, 4.94, 23.501], [6.2, 4.058, 24.903], [2.2, 8.061, 24.904]]}}], "notes_on_the_results": {"notes": ["in cells 1 and 2 the two interfaces together are rich in the semiconductor's anions, as the search could choose among a face's endings and add atoms; a real contact with fewer to draw on could have another barrier", "the search could add or remove atoms at the chemical potentials given, as if from a reservoir, and the interface energy includes what that gained; had the two crystals been their only source, with pure elements left over or the alloy's proportions shifted, the same cells would give 0.61 J/m², or less if those elements reacted in turn", "along (001) this ordered alloy is a stack of pure planes, and the search tried only three of each face's four endings, so which parent compound's layer meets the contact, and a surplus of up to a plane, may come from that limit or from only a slight preference"]}, "run_times": ["structure search with the learned potential PET-MAD, 2 runs (106 to 126 atoms): 595 to 792 s each on 16 vCPUs (AMD EPYC).", "r²SCAN relaxation in our DFT code, 2 runs (106 to 126 atoms): 148 to 602 s each on 16 vCPUs (AMD EPYC, Intel Xeon).", "r²SCAN single point in our DFT code (106 atoms): 268 s on 16 vCPUs (AMD EPYC).", "r²SCAN single point in our DFT code (126 atoms): 183 s on 16 vCPUs (AMD EPYC)."]}